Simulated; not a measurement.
{"formula": "Y2AgZn7", "space_group": "P-4m2", "property": "relaxed structure and formation energy", "method": {"name": "r²SCAN", "program": "dft", "known_error": "On alloys and other crystals with few anions or none in our tests, it missed measured formation enthalpies by 0.05 eV per atom and volumes by 1.5% on average. Its competing phases and elements may have used any of our builds. Put on one zero, their energies agreed within 0.13 meV per atom in nine of ten, but about one magnetic run in fifty ended in another state."}, "notes": ["A learned potential took the relaxation's first steps, and DFT finished it. No distortion of lower symmetry was looked for, except any that an order of spins or orbitals brings, so the crystal may be unstable against one.", "The hull is built from a list of measured and predicted phases of these elements, in the same method. Most of those were relaxed by a learned potential and then loosely by DFT, which in a few left the potential's cell as it was.", "In our tests the cohesive energies of 22 transition metals missed by 0.4 eV per atom on average, and a compound carries its elements' errors in proportion.", "The states at the Fermi level are averaged over about 0.1 eV.", "A label such as Zn1 counts that element's sites, in the structure's order.", "The formation energy is relative to hcp Y (ferromagnetic in r²SCAN, unlike the real metal; the moments lower that metal by about 40 meV per Y atom), fcc Ag and hcp Zn.", "Our list of phases has no other structure of this formula, so none was compared."], "structure": {"cell": {"a": 4.115, "c": 10.683}, "sites": [["Y", "2g", 0, 0.5, 0.2593], ["Ag", "1a", 0, 0, 0], ["Zn", "1b", 0.5, 0.5, 0], ["Zn", "1c", 0.5, 0.5, 0.5], ["Zn", "1d", 0, 0, 0.5], ["Zn", "2g", 0, 0.5, 0.6308], ["Zn", "2g", 0, 0.5, 0.8558]], "relaxed_in": "r²SCAN", "before_relaxation": {"source": "a calculated one from the Alexandria database", "space_group": "P-4m2", "cell": {"a": 4.122, "c": 10.972}, "sites": [["Y", "2g", 0, 0.5, 0.2591], ["Ag", "1a", 0, 0, 0], ["Zn", "1b", 0.5, 0.5, 0], ["Zn", "1c", 0.5, 0.5, 0.5], ["Zn", "1d", 0, 0, 0.5], ["Zn", "2g", 0, 0.5, 0.6333], ["Zn", "2g", 0, 0.5, 0.8542]]}}, "values": {"formation_energy_eV_per_atom": -0.324, "energy_above_hull_meV_per_atom": 34, "cohesive_energy_eV_per_atom": 2.47, "band_gap_eV": 0.0, "states_at_fermi_level_per_eV_per_atom": 0.49, "unenhanced_sommerfeld_coefficient_mJ_per_K2_per_mol_of_atoms": 1.16, "density_g_per_cm3": 6.82, "volume_Å3_per_atom": 18.09, "magnetic_order": "none", "dimensions_of_bonding": 3, "is_polar": false, "nearest_neighbours_Å": {"Zn–Zn": 2.4, "Ag–Zn": 2.57, "Y–Zn": 3.14}, "neighbours": {"Y": "14 Zn at 3.14 to 3.45 Å and 2 Ag at 3.45 Å", "Ag": "8 Zn (4 at 2.57 and 4 at 2.91 Å) and 4 Y at 3.45 Å [distorted cuboctahedron]", "Zn1": "4 Zn at 2.57 Å, 4 Ag at 2.91 Å and 4 Y at 3.45 Å [distorted cuboctahedron]", "Zn2 and Zn3": "8 Zn (4 at 2.49 and 4 at 2.91 Å) and 4 Y at 3.29 Å [distorted cuboctahedron]", "Zn4": "5 Zn (1 at 2.40 and 4 at 2.49 Å) and 4 Y at 3.14 Å", "Zn5": "3 Zn (1 at 2.40 and 2 at 2.57 Å), 2 Ag at 2.57 Å and 4 Y at 3.16 Å"}, "lowest_mixture_of_other_formulas": [{"formula": "Y3Zn11", "space_group": "Immm", "share_of_atoms": 0.438, "formation_energy_eV_per_atom": -0.381, "structure_is_from": "the Materials Project"}, {"formula": "YZn5", "space_group": "P6/mmm", "share_of_atoms": 0.338, "formation_energy_eV_per_atom": -0.345, "structure_is_from": "the Materials Project"}, {"formula": "Y2Ag4Zn3", "space_group": "Fmmm", "share_of_atoms": 0.225, "formation_energy_eV_per_atom": -0.333, "structure_is_from": "Alexandria"}], "energy_above_that_mixture_meV_per_atom": 34}, "notes_on_the_results": {"notes": ["No lower state came from starting with parallel or opposed spins."]}, "run_times": {"relaxation_and_ground_state": ["The learned potential PET-MAD, first guess at the structure, which DFT may not use (10 atoms): 10 s on 4 vCPUs (Intel Xeon).", "r²SCAN single point, 8 runs (10 atoms): from 10 s (196 k-points, light settings) to 46 s (196 k-points, spin-polarised, light settings) on 4 vCPUs, summing to 3.4 min.", "r²SCAN single point, 4 runs (20 atoms, spin-polarised, light settings): from 19 s (98 k-points) to 24 s (108 k-points) on 16 vCPUs (AMD EPYC), summing to 86 s.", "r²SCAN relaxation, 2 runs (10 atoms): 11 s (256 k-points, 5 steps) and 22 s (486 k-points, 6 steps) on 16 vCPUs (AMD EPYC).", "r²SCAN single point with band energies (10 atoms, 256 k-points, bands at 126 k-points): 12 s on 16 vCPUs (AMD EPYC).", "Together these used 49 vCPU-minutes."]}}